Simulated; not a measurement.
{"formula": "PbTe", "space_group": "Fm-3m", "property": "sound speeds, the Debye temperature, and rough estimates of the thermal conductivity", "method": {"name": "Christoffel's equation for sound, starting from the crystal as relaxed in optB88-vdW", "program": "VASP 6.6.1", "run_in": "optB88-vdW", "by_quantity": ["Debye temperature, longitudinal speed of sound, transverse speed of sound: optB88-vdW, from the elastic constants"], "in_general": "The elastic constants, from strained cells in the ground state's own method, give the speeds and the Debye temperature. Cahill's model gives the conductivity of a glass, and Slack's formula a rough one for the crystal, with no scattering calculated and the anharmonicity guessed from Poisson's ratio. In our test on 51 measured crystals, with r²SCAN's elastic constants, Slack's was typically off by a factor of 2.6, either way. The ground state's own program gives the stresses. Our own scripts fit the elastic constants to them, and apply the published formulas."}, "structure": {"cell": {"a": 6.555}, "sites": [["Pb", "4a", 0, 0, 0], ["Te", "4b", 0.5, 0.5, 0.5]], "relaxed_in": "optB88-vdW", "starting_structure": "a measured one from the Crystallography Open Database"}, "values": {"longitudinal_sound_speed_of_a_polycrystal_in_km/s": 3.06, "shear_sound_speed_of_a_polycrystal_in_km/s": 1.77, "Debye_mean_of_the_sound_speeds_in_km/s": 1.86, "highest_sound_speed_in_any_direction_in_km/s": 3.78, "lowest_sound_speed_in_any_direction_in_km/s": 1.32, "acoustic_impedance_of_a_polycrystal_in_MRayl": 24.1, "Debye_temperature_from_the_elastic_constants_in_K": 169, "least_lattice_thermal_conductivity_at_300_K_by_Cahill's_model_in_W/(m_K)": 0.33, "lattice_thermal_conductivity_at_300_K_by_Slack's_formula_in_W/(m_K)": 8.0}, "notes_on_the_results": {"notes": ["Sound, from the elastic constants by VASP's optB88-vdW: in a polycrystal 3.06 km/s lengthwise and 1.77 in shear, from a bulk modulus of 40.9 GPa, a shear modulus of 24.7 GPa and a density of 7.89 g/cm³. Its acoustic impedance is 24.1 MRayl.", "The three waves' speeds in km/s are 3.78, 1.32 and 1.32 along a. Over all directions they range from 1.32 to 3.78.", "Debye temperature: 169 K, from a mean speed of 1.86 km/s, which is over the single crystal's directions and weights the slowest waves most.", "Cahill's model gives 0.33 W/(m K) at 300 K for the conductivity that its lattice would have as a glass, which is roughly the least that it could have.", "Slack's formula gives 8 W/(m K) at 300 K, for 2 atoms in the primitive cell and a Grüneisen parameter of 1.49, which is only guessed from Poisson's ratio, 0.25. No scattering of phonons was calculated."]}, "run_times": {"this_calculation": ["The learned potential PET-OMat, finite-difference Hessian to precondition DFT's relaxation, 2 runs (2 atoms): 1 s each on 4 vCPUs (AMD EPYC).", "VASP, optB88-vdW relaxation in a fixed cell for the elastic constants, 2 runs (2 atoms, 7×7×7 k-mesh, 1 step): 30 to 37 s each on 16 vCPUs.", "Together these used 18 vCPU-minutes."]}}